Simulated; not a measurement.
{"formula": "K2SiF6", "space_group": "P6_3mc", "property": "lattice thermal conductivity", "of": {"temperature_K": 600}, "method": {"name": "the phonons' Boltzmann equation with three-phonon, four-phonon and isotope scattering, and wave-like tunnelling between branches, on forces from r²SCAN", "program": "The DFT code, phono3py 4.13 and FourPhonon 1.3, with our own scripts for the force constants", "known_error": "In our tests near 300 K, some in PBEsol, crystals that were too anharmonic for this method or had imaginary modes came out at 0.3 to 4 times the measured value."}, "notes": ["An element's sites are numbered in the order in which the structure lists them.", "Wavevectors q are in the reciprocal axes of the conventional cell.", "The remaining notes are on the crystal's structure and ground state.", "The gap of a halide in r²SCAN is typically 25 to 35% too narrow, by our tests."], "caution": "Some of these results are doubtful; see the notes after them.", "structure": {"cell": {"a": 5.596, "c": 9.142}, "sites": [["K", "2a", 0, 0, 0], ["K", "2b", "1/3", "2/3", 0.2214], ["Si", "2b", "1/3", "2/3", 0.8393], ["F", "6c", 0.1887, 0.8113, 0.7351], ["F", "6c", 0.4756, 0.5244, 0.9479]], "relaxed_in": "r²SCAN", "starting_structure": "a measured one from the Crystallography Open Database"}, "values": {"conductivity_W_per_m_K": null}, "ground_state": {"method": "r²SCAN", "program": "dft", "energy_above_hull_meV_per_atom": 0, "magnetic_order": "none"}, "notes_on_the_results": {"notes": ["The conductivity isn't settled, since at 600 K the calculated widths of its phonons are on average 20.8% of their frequencies, counting none as over 100%, and we trust this perturbation theory only up to 8%. Without four-phonon scattering, whose calculated rates are unsure once they are so high, the mean width would be 5.0%. The fitted force constants give no imaginary phonon.", "The solution itself came to 0.65 W/(m K), as a mean over directions. That and the figures below may be far off, and count as no values. In our tests, crystals that were too anharmonic mostly came out at 0.4 to 0.9 times their measured conductivities, but CuI at 4 times. The force constants were fitted to the forces in 78 randomly displaced supercells, with Born charges found by perturbation theory with r²SCAN.", "By direction, the solution came to 0.67 W/(m K) in the plane of a and b, and 0.60 along c.", "The heat capacity is 2.81 MJ/(m³ K). In displacements as large as classical thermal motion's, the cubic forces are 23% of the harmonic ones. The strongest bonds set that figure, which says little of a loosely held atom. Over all the modes, most of which carry little heat, the phonons' widths are on average 20.8% of their frequencies, and would be 5.0% without four-phonon scattering. Four-phonon collisions make 33% of the scattering of those that carry the heat.", "Half of the heat is carried by phonons below 45 cm⁻¹, and nine tenths below 175, in a spectrum that reaches 801 and whose widest gap runs from 504 to 647. Half is carried by free paths of over 2.6 nm, in modes that hold 0.71% of the heat capacity. Half is carried by phonons that are faster than 2.2 km/s, and half by those that live longer than 1.1 ps. These medians follow whichever modes still carry the heat, so more scattering can raise them.", "By frequency, in steps of 100 cm⁻¹ from zero, the shares of the heat are 85, 5, 0, 0, 3, 0, 0 and 6%. By branch, counted from the lowest at each wavevector, the first 6 carry 20, 26, 27, 5, 6 and 0%, and the other 48 together 16%.", "These are the 8 modes with the largest shares of the heat on this mesh of 405 wavevectors, each with its number of equivalent wavevectors, its frequency, speed and lifetime, and their joint share: branch 3 at q = (1/9, 0, 0), ×6, 32 cm⁻¹, 4.2 km/s, 3.0 ps, 8.5%; branch 3 at q = (1/9, 0, 1/5), ×12, 42 cm⁻¹, 3.9 km/s, 1.4 ps, 6.1%; branch 2 at q = (1/9, 0, 1/5), ×12, 24 cm⁻¹, 2.3 km/s, 3.1 ps, 4.8%; branch 2 at q = (1/9, 0, 0), ×6, 18 cm⁻¹, 2.3 km/s, 4.6 ps, 4.1%; branch 3 at q = (0, 0, 1/5), ×2, 29 cm⁻¹, 4.0 km/s, 4.1 ps, 3.8%; branch 1 at q = (1/9, 0, 0), ×6, 17 cm⁻¹, 2.2 km/s, 3.8 ps, 3.1%; branch 1 at q = (1/9, 0, 1/5), ×12, 24 cm⁻¹, 2.2 km/s, 2.0 ps, 2.9%; branch 5 at q = (1/9, 0, 2/5), ×12, 63 cm⁻¹, 3.4 km/s, 0.93 ps, 2.4%. The modes nearest Γ also stand for the longer waves that the mesh misses, so their shares, and those of the lowest frequencies, depend on the mesh. The four-phonon rates are sampled at random, so the lifetime and share of a mode that is scattered mostly that way can be far off.", "It would be 41% higher without four-phonon scattering, the same with one isotope of each element, and the same by relaxation times. Tunnelling between modes gives 59% of it, or 0.39 W/(m K), which is left out of the shares of the heat above. Our own correction for the longest sound waves, which phono3py's mesh samples poorly, gives 6% of the conductivity. In grains of 100 nm, whose walls scatter every phonon, it is 0.64 W/(m K), or 98% as much. That includes 0.39 W/(m K) of tunnelling, which was calculated again with the walls' scattering added to the modes' widths. Of the heat in those grains, tunnelling aside, half is carried below 46 cm⁻¹ and nine tenths below 184, and the lowest three branches carry 71%. With tunnelling, the conductivity within such a grain is 0.66 W/(m K) along a, 0.66 along b and 0.59 along c. Tunnelling isn't calculated again for the mean values without four-phonon scattering and with one isotope of each element, but is held at 0.39 W/(m K).", "By the fitted force constants, the lowest optical mode at Γ is 60 cm⁻¹, moving the atoms mostly perpendicular to c, with 61% of its kinetic energy on F (38% on F2 and 23% on F1), 24% on K (14% on K2 and 11% on K1) and 14% on Si; and the lowest mode of the waves that double the cell, at A, is 38 cm⁻¹, moving the atoms mostly perpendicular to c, with 54% of its kinetic energy on F (28% on F2 and 27% on F1), 33% on K (17% on K2 and 16% on K1) and 13% on Si. Under 40 cm⁻¹ the fit can be off by tens of cm⁻¹, and can hide a weak instability. A mode can be low because its atoms are heavy, so these shares needn't show which atom is held most loosely.", "At 600 K its phonons are strongly damped. Heat then also shifts their frequencies, which is left out, and can change the value by a third or more.", "A separate calculation of its harmonic spectrum, by frozen waves, found no imaginary mode at its own wavevectors."]}, "run_times": {"this_property": ["Drawing of randomly displaced supercells: 2 s on 4 vCPUs (AMD EPYC).", "r²SCAN single point, 76 runs: from 6 s (54 atoms, 2×2×2 k-mesh) to 26 s (90 atoms, 6 k-points) on 16 vCPUs (AMD EPYC), summing to 15 min.", "r²SCAN single point, 6 runs (54 atoms, 6 k-points): 20 to 23 s each on 4 vCPUs (AMD EPYC), summing to 2.1 min.", "r²SCAN DFPT permittivity and Born charges with their ground state (18 atoms, 48 k-points, further k-points of its own for the field's response): 11 s on 16 vCPUs (AMD EPYC).", "phono3py and FourPhonon, phonon Boltzmann transport with three-phonon scattering and randomly sampled four-phonon processes, after a fit of force constants to given forces (18 atoms, 405 three-phonon q-points): 2.3 min on 16 vCPUs (AMD EPYC).", "Together these used 4.7 vCPU-hours."]}}